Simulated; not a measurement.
{"formula": "Ca2Pd2Si", "space_group": "Fdd2", "property": "Bader charges", "method": {"name": "r²SCAN, with Bader's analysis of the density", "program": "our DFT code", "known_error": "In our tests on over 100 crystals, our DFT code's and VASP's mean charges of an element differed by 0.01 e in the median, and by about 0.3 e at most, in perchlorates, where our DFT code's match a calculation with all the electrons."}, "notes": ["A Bader charge is not an oxidation state: in a salt it's usually smaller, and in an alloy it also counts how the atoms share the space.", "Our own script averages the atoms' charges, and gives any maximum of the density on a bond between two like atoms of a non-metal or metalloid to those atoms.", "Electrons between the atoms, as in an electride, count as an atom's unless the density has a maximum there."], "values": {"mean_charges_e": {"Ca": 1.37, "Pd": -1.21, "Si": -0.32}, "mean_basin_volumes_Å3": {"Ca": 14.5, "Pd": 26.5, "Si": 23.1}}, "structure": {"cell": {"a": 9.905, "b": 15.155, "c": 5.597}, "sites": [["Ca", "16b", 0.0839, 0.2033, 0], ["Pd", "16b", 0.0925, 0.1276, 0.4958], ["Si", "8a", 0, 0, 0.2769]], "relaxed_in": "r²SCAN", "starting_structure": "a calculated one, made by putting other elements into a structure from the Materials Project or the Crystallography Open Database and relaxing it with the learned potential PET-OMat"}, "ground_state": {"method": "r²SCAN", "program": "our DFT code", "energy_above_hull_meV_per_atom": 0, "magnetic_order": "none"}, "run_times": {"this_property": ["Our DFT code, r²SCAN single point with Bader charges (10 atoms, 480 k-points): 57 s on 4 vCPUs (AMD EPYC)."]}}